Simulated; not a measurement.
{"material": "Cmcm Pd₃S(001) on P2₁/c XeF₃(010)", "family": "metals on semiconductors and insulators", "design": {"substrate": "XeF3", "film": "Pd3S", "fit": 1}, "method": "One abrupt interface between two stoichiometric slabs in vacuum, at 0 K, with the film strained to the substrate. Indices are on the axes of each space group's standard setting. Each crystal was relaxed beforehand in r²SCAN+rVV10 in VASP. The learned potential PET-MAD ranked its faces and endings, and with D3 chose the arrangement, and but for magnetic metals and some other magnets set the film's thinning and inner displacements and each slab's far face, which DFT holds as they are. r²SCAN+rVV10 in our DFT code (PAW, 480 eV, dipole correction) relaxed up to 6 Å on each side of the interface, and the same atoms of each slab alone, for up to three pairs of endings. The values are those of the pair with the highest work of separation less the cost of its two cuts, which is the potential's less what the bare slabs gain in DFT. That pair's bare film is then compared, by its shape, with a table, made once beforehand, of the substrates that this library's calculations relaxed for the same cut of its face. Here the most like of them lies clearly above the lowest in a cell that tiles this one, of those with no more paired anions. So the film is also started from that lowest slab, strained to fit, and relaxed and run in the same way as the search's. It ends 0.21 J/m² lower, so the work of separation, the film's bare levels and the dipole are that film's. Band edges are those of the unstrained bulk crystals in HSE06, plus any spin–orbit shift, lined up by the atoms' potentials in each slab's middle, and followed to the interface along any field there. The spin–orbit shifts of XeF₃ are from r²SCAN in VASP.", "check_against_measurements": {"summary": "The barriers were compared with published measurements on 249 pairs, whatever face was measured and with a pair's two barriers related by its measured gap, and were 0.45 eV off for electrons and 0.53 for holes (root mean square), with the largest misses on wide gaps. Their differences between two substrates under one metal beat predicting none, though for electrons only narrowly without the gaps of over 5 eV, but those between two metals on one substrate didn't: they were 0.44 eV off against 0.38, though 70% of those measured at 0.2 eV or more had the right sign. The works were compared with those of 62 pairs, mostly from liquid drops on ceramics or glass and then raised by 28% (the median by which the solid metals' calculated surface energies exceed their liquids' measured surface tensions), and were 0.76 J/m² too high on average, most of all on nitrides, SiC and diamond, and their differences were worse than predicting none (1.04 against 0.54 J/m²). The dipole is unchecked. Where two metals' barriers were calculated to differ by 0.65 eV or more, the measured difference was typically a third of that, so a ranking of metals is the calculation's, and may not hold in real contacts. The 25 electron barriers that were calculated at 0.6 eV or less, with 1.5 eV or more for holes, were 0.5 eV too low on average. About a fifth of the library was added after this comparison: most of its magnets, ordered alloys and semimetals, every crystal of over 24 atoms, and those with Pr, Nd or a noble gas. Eleven electron barriers with those metals, seven of them Cr's, were then 0.77 eV off, or 0.43 without Cr on BN, which was 2.2 eV too low. Three more were stopped unfinished.", "properties": {"electron barrier": {"bar": "missed, with an error in a change of substrate of 0.63 eV, against a bar of 0.40 and 1.31 for predicting no change", "least_change_taken_as_resolved": "0.65 eV"}, "hole barrier": {"bar": "missed, with an error in a change of substrate of 0.80 eV, against a bar of 0.40 and 1.71 for predicting no change", "least_change_taken_as_resolved": "0.8 eV"}}, "failed": {"a barrier's change between two metals on one substrate": "an error of 0.44 eV, against a bar of 0.40 and 0.38 for predicting no change", "work of separation": "an error in a change of 1.04 J/m², against a bar of 0.45 and 0.54 for predicting no change"}}, "known_limit": "Against measurements of liquid metals on crystals with a gap, this method's works of separation did worse than predicting no change. They are those of ideal, clean faces, and can be many times the measured ones, above all on diamond, SiC and nitrides.", "warnings": ["Nothing tests how far the two crystals would react in time, or whether this interface could be grown. Other faces, endings or oxygen contents can give very different values."], "caution": "Some of these results are doubtful; see the notes after them.", "substrate": {"formula": "XeF3", "space_group": "P2_1/c", "lattice_lengths_A": [6.26, 7.213, 6.157], "face": "(010)", "cells_in_the_ending": 1, "outer_planes_before_relaxing": "F, F₂ at 0.7 Å, Xe₂ at 1.4 Å, F₂ at 2.1 Å", "on_the_relaxed_bare_face": "each element's outermost atom lies at a depth of 0.0 Å for F and 1.3 Å for Xe", "hse06_gap_eV": 4.21, "r2scan_rvv10_gap_without_spin_orbit_coupling_eV": 3.42, "spin_orbit_coupling_included": true, "bare_ionisation_energy_eV": 8.99, "bare_electron_affinity_eV": 4.78}, "film": {"formula": "Pd3S", "space_group": "Cmcm", "lattice_lengths_A": [7.367, 5.358, 6.299], "face": "(001)", "cells_in_the_ending": 1, "outer_planes_before_relaxing": "Pd, Pd₂S at 1.6 Å", "on_the_relaxed_bare_face": "each element's outermost atom lies at a depth of 0.0 Å for Pd and 0.0 Å for S", "note": "The lattice lengths are the unstrained crystal's, and the bare levels the strained film's.", "bare_work_function_eV": 5.15}, "fit": "6 cells of Pd₃S(001) on 3 of XeF₃(010), with [110] along [10-1], in 115.5 Å² and 216 atoms; the film is strained by −0.6% and −1.9% in the plane and +2.8% along its normal", "values": {"electron_barrier_eV": 1.95, "hole_barrier_eV": 2.26, "work_of_separation_J_per_m2": 1.43, "shortest_distance_across_A": 1.96, "interface_dipole_eV": -1.58}, "standard_errors": {}, "definitions": {"electron_barrier_eV": "The substrate's conduction edge less the Fermi level.", "hole_barrier_eV": "The Fermi level less the substrate's valence edge.", "work_of_separation_J_per_m2": "The energy to part the interface into two relaxed slabs, with the film still strained.", "shortest_distance_across_A": "The shortest distance between an atom of the substrate and one of the film.", "interface_dipole_eV": "How far joining raises the film's levels against the substrate's, from where a common vacuum level puts them."}, "search": ["the learned potential PET-MAD, with D3's dispersion, relaxed 32 placings of 2 pairs of endings, and has a work of separation of 1.66 J/m² for this one, against its own bare slabs", "XeF₃ ends, before relaxing and in one cell of its face, in F, F₂ at 0.7 Å, Xe₂ at 1.4 Å, F₂ at 2.1 Å", "Pd₃S ends, before relaxing and in one cell of its face, in Pd, Pd₂S at 1.6 Å"], "other_endings": ["with Pd₃S ending in Pd₂S, Pd at 1.6 Å, the search's own cells rank 1.28 J/m² behind in the same DFT, and that pair was taken no further"], "bonding": "shortest distance across 1.96 Å (Pd–F, the film's atom first); contacts within 1.17 times their covalent radii and 0.7 Å of both atoms' shortest: Pd–F 9.5 per nm² at 1.96–2.21 Å", "structure": {"cell_A": [[-6.413, 6.255, 0.0], [-12.057, -6.255, 0.0], [0.0, 0.0, 44.8]], "symbols": "F F F Xe Xe F F F F F F Xe Xe F F F F F F Xe Xe F F F F F F Xe Xe F F F F F F Xe Xe F F F F F F Xe Xe F F F F F F Xe Xe F F F F F F Xe Xe F F F F F F Xe Xe F F F F F F Xe Xe F F F F F F Xe Xe F F F F F F Xe Xe F F F F F F Xe Xe F F F F F F Xe Xe F F F F F F Xe Xe F F F Pd Pd S Pd Pd Pd S Pd Pd Pd S Pd Pd Pd S Pd Pd Pd S Pd Pd Pd S Pd Pd Pd S Pd Pd Pd S Pd Pd Pd S Pd Pd Pd S Pd Pd Pd S Pd Pd Pd S Pd Pd Pd S Pd Pd Pd S Pd Pd Pd S Pd Pd Pd S Pd Pd Pd S Pd Pd Pd S Pd Pd Pd S Pd Pd Pd S Pd Pd Pd S Pd Pd Pd S Pd Pd Pd S Pd Pd Pd S Pd", "substrate_atoms": 120, "positions_from_the_learned_potential_A": [[-10.5, 2.01, 7.27], [-5.91, -1.8, 7.84], [-1.82, 0.05, 7.9], [-12.32, -0.03, 8.68], [-9.47, 3.12, 8.61], [-10.49, 0.0, 9.44], [-6.48, 1.75, 9.47], [-8.44, 4.24, 9.94], [-5.11, -2.06, 10.92], [-9.5, 1.79, 11.58], [-7.39, -0.01, 11.65], [-3.1, -0.02, 12.33], [-6.31, 3.11, 12.35], [-4.95, -0.03, 13.02], [-9.26, 4.43, 13.09], [-7.24, 2.02, 13.78], [-10.32, 2.02, 14.61], [-5.93, -1.83, 15.29], [-1.87, -0.03, 15.37], [-12.31, 0.0, 16.0], [-9.36, 3.13, 16.0], [-10.44, 0.03, 16.63], [-6.39, 1.83, 16.7], [-8.4, 4.24, 17.39], [-5.07, -2.02, 18.21], [-9.46, 1.83, 18.9], [-7.36, 0.03, 18.97], [-3.08, 0.0, 19.62], [-6.29, 3.18, 19.64], [-4.94, 0.08, 20.31], [-9.36, 4.44, 20.38], [-7.23, 2.1, 21.09], [-10.05, 2.35, 21.86], [-6.41, -1.44, 22.1], [-7.56, 5.63, 21.91], [-11.87, -0.01, 23.44], [-9.03, 2.83, 23.45], [-9.72, 0.27, 25.5], [-5.35, 1.38, 24.93], [-8.21, 3.39, 25.5], [-4.34, 2.01, 7.27], [-6.17, 4.45, 7.84], [-14.14, 0.05, 7.9], [-6.17, -0.03, 8.68], [-3.31, 3.12, 8.61], [-4.33, 0.0, 9.44], [-12.38, -4.51, 9.47], [-14.34, -2.02, 9.94], [-5.37, 4.19, 10.92], [-3.34, 1.79, 11.58], [-1.23, -0.01, 11.65], [-15.41, -0.02, 12.33], [-12.21, -3.15, 12.35], [-17.26, -0.03, 13.02], [-15.16, -1.83, 13.09], [-13.14, -4.24, 13.78], [-4.17, 2.02, 14.61], [-6.18, 4.43, 15.29], [-14.18, -0.03, 15.37], [-6.16, 0.0, 16.0], [-3.21, 3.13, 16.0], [-4.29, 0.03, 16.63], [-12.29, -4.43, 16.7], [-14.3, -2.02, 17.39], [-5.33, 4.24, 18.21], [-3.31, 1.83, 18.9], [-1.21, 0.03, 18.97], [-15.37, 0.04, 19.69], [-12.24, -3.07, 19.59], [-17.22, 0.03, 20.4], [-15.09, -1.72, 20.57], [-13.28, -4.13, 21.0], [-4.13, 2.5, 22.06], [-6.17, 3.63, 23.86], [-14.41, 0.5, 24.76], [-5.96, -0.03, 23.39], [-14.91, -3.08, 23.43], [-3.07, -0.4, 24.99], [-11.28, -4.71, 24.87], [-13.46, -2.55, 24.94], [-10.24, -4.24, 7.27], [-12.07, -1.8, 7.84], [-7.98, 0.05, 7.9], [-6.42, 6.22, 8.68], [-9.21, -3.13, 8.61], [-16.64, 0.0, 9.44], [-12.64, 1.75, 9.47], [-8.18, -2.02, 9.94], [-11.27, -2.06, 10.92], [-9.24, -4.47, 11.58], [-13.55, -0.01, 11.65], [-9.25, -0.02, 12.33], [-12.47, 3.11, 12.35], [-11.11, -0.03, 13.02], [-9.01, -1.83, 13.09], [-13.4, 2.02, 13.78], [-10.07, -4.24, 14.61], [-12.08, -1.83, 15.29], [-8.03, -0.03, 15.37], [0.0, 0.0, 16.0], [-9.11, -3.13, 16.0], [-16.6, 0.03, 16.63], [-12.54, 1.83, 16.7], [-8.15, -2.02, 17.39], [-11.23, -2.02, 18.21], [-9.21, -4.43, 18.9], [-13.52, 0.03, 18.97], [-9.21, 0.02, 19.68], [-12.43, 3.12, 19.6], [-11.08, 0.06, 20.35], [-9.01, -1.82, 20.38], [-13.38, 1.99, 21.03], [-9.95, -4.07, 21.82], [-11.91, -1.79, 22.52], [-8.79, -0.04, 22.77], [-12.27, -5.81, 23.27], [-8.93, -3.11, 23.22], [-16.66, -1.11, 25.28], [-11.86, 1.83, 24.53], [-7.82, -2.31, 24.87], [-9.79, -3.99, 37.3], [-13.41, 1.87, 37.28], [-8.11, -2.39, 37.53], [-11.89, -2.94, 35.82], [-6.76, -2.88, 34.21], [-9.55, -2.48, 34.2], [-14.85, 1.77, 34.18], [-11.89, -2.96, 32.58], [-9.82, -4.09, 30.92], [-13.43, 1.77, 31.08], [-8.14, -2.52, 31.0], [-12.02, -2.94, 29.35], [-6.8, -2.85, 27.59], [-9.59, -2.69, 27.95], [-14.73, 1.72, 27.69], [-11.72, -3.13, 26.23], [-13.0, -0.86, 37.3], [-10.2, -1.26, 37.28], [-11.32, 0.73, 37.53], [-15.09, 0.19, 35.82], [-9.97, 0.25, 34.21], [-12.75, 0.65, 34.2], [-11.64, -1.35, 34.18], [-15.1, 0.16, 32.58], [-12.99, -0.96, 31.04], [-10.22, -1.37, 30.92], [-11.33, 0.65, 30.95], [-14.95, 0.19, 29.36], [-10.06, 0.01, 28.29], [-12.69, 0.63, 27.62], [-11.71, -1.46, 27.64], [-15.59, 0.27, 26.34], [-5.77, -1.9, 37.3], [-9.39, 3.95, 37.28], [-4.09, -0.31, 37.53], [-7.87, -0.85, 35.82], [-2.74, -0.8, 34.21], [-5.53, -0.39, 34.2], [-10.83, 3.86, 34.18], [-7.87, -0.88, 32.58], [-5.77, -1.99, 31.07], [-9.42, 3.84, 30.95], [-4.11, -0.41, 30.96], [-7.74, -0.94, 29.4], [-2.74, -1.0, 27.71], [-5.49, -0.43, 27.64], [-10.91, 3.75, 27.57], [-8.01, -0.78, 26.27], [-8.98, 1.22, 37.3], [-6.19, 0.82, 37.28], [-7.3, 2.82, 37.53], [-11.08, 2.28, 35.82], [-5.95, 2.33, 34.21], [-8.73, 2.73, 34.2], [-7.62, 0.73, 34.18], [-11.08, 2.25, 32.58], [-9.0, 1.13, 30.91], [-6.19, 0.74, 31.02], [-7.31, 2.72, 31.0], [-11.25, 2.32, 29.35], [-5.97, 2.32, 27.7], [-8.78, 2.53, 28.17], [-7.55, 0.68, 27.82], [-10.57, 1.97, 26.31], [-1.75, 0.18, 37.3], [-17.43, -0.22, 37.28], [-12.13, -4.48, 37.53], [-3.85, 1.23, 35.82], [-10.78, -4.97, 34.21], [-13.57, -4.56, 34.2], [-6.81, 5.94, 34.18], [-3.85, 1.21, 32.58], [-1.77, 0.07, 30.91], [-17.44, -0.32, 30.91], [-12.16, -4.58, 30.97], [-3.88, 1.17, 29.3], [-10.92, -5.19, 28.15], [-13.58, -4.73, 27.77], [-6.82, 5.67, 27.51], [-3.6, 1.13, 26.15], [-4.96, 3.31, 37.3], [-14.22, -3.35, 37.28], [-15.34, -1.35, 37.53], [-7.06, 4.36, 35.82], [-13.98, -1.84, 34.21], [-16.77, -1.44, 34.2], [-3.6, 2.82, 34.18], [-7.06, 4.33, 32.58], [-4.96, 3.21, 30.92], [-14.26, -3.46, 31.0], [-15.34, -1.44, 30.96], [-7.09, 4.28, 29.34], [-14.01, -1.86, 27.64], [-16.71, -1.59, 28.14], [-3.57, 2.72, 27.65], [-6.45, 4.42, 25.61]], "relaxed_positions_A": [[-10.5, 2.01, 7.27], [-5.91, -1.8, 7.84], [-1.82, 0.05, 7.9], [-12.32, -0.03, 8.68], [-9.47, 3.12, 8.61], [-10.49, 0.0, 9.44], [-6.48, 1.75, 9.47], [-8.44, 4.24, 9.94], [-5.11, -2.06, 10.92], [-9.5, 1.79, 11.58], [-7.39, -0.01, 11.65], [-3.1, -0.02, 12.33], [-6.31, 3.11, 12.35], [-4.95, -0.03, 13.02], [-9.26, 4.43, 13.09], [-7.24, 2.02, 13.78], [-10.32, 2.02, 14.61], [-5.93, -1.83, 15.29], [-1.87, -0.03, 15.37], [-12.31, 0.0, 16.0], [-9.36, 3.13, 16.0], [-10.44, 0.03, 16.63], [-6.39, 1.83, 16.7], [-8.4, 4.24, 17.39], [-5.07, -2.02, 18.21], [-9.46, 1.83, 18.9], [-7.36, 0.03, 18.97], [-3.07, 0.01, 19.6], [-6.3, 3.18, 19.63], [-4.92, 0.08, 20.24], [-9.36, 4.44, 20.32], [-7.25, 2.1, 21.03], [-10.08, 2.28, 21.88], [-6.57, -1.36, 22.05], [-7.49, 5.57, 21.84], [-11.97, -0.06, 23.4], [-9.02, 2.75, 23.47], [-9.82, 0.2, 25.49], [-5.39, 1.33, 24.89], [-8.28, 3.45, 25.58], [-4.34, 2.01, 7.27], [-6.17, 4.45, 7.84], [-14.14, 0.05, 7.9], [-6.17, -0.03, 8.68], [-3.31, 3.12, 8.61], [-4.33, 0.0, 9.44], [-12.38, -4.51, 9.47], [-14.34, -2.02, 9.94], [-5.37, 4.19, 10.92], [-3.34, 1.79, 11.58], [-1.23, -0.01, 11.65], [-15.41, -0.02, 12.33], [-12.21, -3.15, 12.35], [-17.26, -0.03, 13.02], [-15.16, -1.83, 13.09], [-13.14, -4.24, 13.78], [-4.17, 2.02, 14.61], [-6.18, 4.43, 15.29], [-14.18, -0.03, 15.37], [-6.16, 0.0, 16.0], [-3.21, 3.13, 16.0], [-4.29, 0.03, 16.63], [-12.29, -4.43, 16.7], [-14.3, -2.02, 17.39], [-5.33, 4.24, 18.21], [-3.31, 1.83, 18.9], [-1.21, 0.03, 18.97], [-15.37, 0.04, 19.64], [-12.24, -3.07, 19.58], [-17.22, 0.04, 20.3], [-15.12, -1.74, 20.45], [-13.28, -4.13, 20.96], [-4.18, 2.4, 22.02], [-6.29, 3.58, 23.86], [-14.63, 0.52, 24.58], [-6.05, -0.01, 23.38], [-15.02, -3.14, 23.42], [-3.1, -0.35, 24.85], [-11.35, -4.75, 24.8], [-13.66, -2.56, 24.91], [-10.24, -4.24, 7.27], [-12.07, -1.8, 7.84], [-7.98, 0.05, 7.9], [-6.42, 6.22, 8.68], [-9.21, -3.13, 8.61], [-16.64, 0.0, 9.44], [-12.64, 1.75, 9.47], [-8.18, -2.02, 9.94], [-11.27, -2.06, 10.92], [-9.24, -4.47, 11.58], [-13.55, -0.01, 11.65], [-9.25, -0.02, 12.33], [-12.47, 3.11, 12.35], [-11.11, -0.03, 13.02], [-9.01, -1.83, 13.09], [-13.4, 2.02, 13.78], [-10.07, -4.24, 14.61], [-12.08, -1.83, 15.29], [-8.03, -0.03, 15.37], [0.0, 0.0, 16.0], [-9.11, -3.13, 16.0], [-16.6, 0.03, 16.63], [-12.54, 1.83, 16.7], [-8.15, -2.02, 17.39], [-11.23, -2.02, 18.21], [-9.21, -4.43, 18.9], [-13.52, 0.03, 18.97], [-9.2, 0.03, 19.69], [-12.44, 3.14, 19.6], [-11.05, 0.06, 20.35], [-8.99, -1.8, 20.36], [-13.4, 2.03, 21.0], [-10.03, -4.01, 21.76], [-12.0, -1.86, 22.51], [-8.82, 0.06, 22.72], [-12.24, -5.87, 23.23], [-9.01, -3.07, 23.17], [-16.67, -1.17, 25.28], [-11.95, 1.76, 24.39], [-7.9, -2.31, 24.78], [-9.76, -3.94, 37.3], [-13.38, 1.91, 37.27], [-8.09, -2.35, 37.52], [-11.86, -2.89, 35.81], [-6.73, -2.83, 34.2], [-9.52, -2.43, 34.19], [-14.82, 1.82, 34.18], [-11.86, -2.92, 32.58], [-9.81, -4.1, 30.91], [-13.41, 1.78, 31.06], [-8.12, -2.48, 31.0], [-11.98, -2.95, 29.34], [-6.75, -2.85, 27.6], [-9.54, -2.7, 27.94], [-14.69, 1.71, 27.65], [-11.72, -3.17, 26.22], [-12.97, -0.81, 37.3], [-10.18, -1.21, 37.27], [-11.29, 0.78, 37.52], [-15.07, 0.24, 35.81], [-9.94, 0.29, 34.2], [-12.73, 0.7, 34.19], [-11.61, -1.31, 34.18], [-15.07, 0.21, 32.58], [-12.98, -0.96, 30.99], [-10.2, -1.37, 30.91], [-11.33, 0.67, 30.97], [-14.93, 0.2, 29.34], [-10.09, -0.03, 28.33], [-12.67, 0.62, 27.54], [-11.7, -1.48, 27.6], [-15.53, 0.22, 26.31], [-5.74, -1.86, 37.3], [-9.37, 4.0, 37.27], [-4.07, -0.26, 37.52], [-7.84, -0.8, 35.81], [-2.71, -0.75, 34.2], [-5.5, -0.35, 34.19], [-10.8, 3.91, 34.18], [-7.85, -0.83, 32.58], [-5.76, -1.99, 31.03], [-9.4, 3.83, 30.9], [-4.08, -0.39, 30.99], [-7.73, -0.92, 29.36], [-2.72, -0.98, 27.86], [-5.43, -0.43, 27.66], [-10.88, 3.74, 27.57], [-8.02, -0.79, 26.25], [-8.95, 1.27, 37.3], [-6.16, 0.87, 37.27], [-7.27, 2.87, 37.52], [-11.05, 2.32, 35.81], [-5.92, 2.38, 34.2], [-8.71, 2.78, 34.19], [-7.59, 0.78, 34.18], [-11.05, 2.3, 32.58], [-8.98, 1.11, 30.9], [-6.17, 0.74, 31.01], [-7.3, 2.72, 31.04], [-11.23, 2.3, 29.34], [-5.91, 2.32, 27.66], [-8.73, 2.47, 28.15], [-7.47, 0.66, 27.75], [-10.56, 1.97, 26.3], [-1.72, 0.23, 37.3], [-17.4, -0.17, 37.27], [-12.11, -4.43, 37.52], [-3.82, 1.28, 35.81], [-10.75, -4.92, 34.2], [-13.54, -4.52, 34.19], [-6.78, 5.99, 34.18], [-3.83, 1.25, 32.58], [-1.74, 0.06, 30.92], [-17.41, -0.32, 30.86], [-12.14, -4.56, 30.98], [-3.85, 1.18, 29.33], [-10.88, -5.19, 28.14], [-13.53, -4.74, 27.75], [-6.81, 5.65, 27.52], [-3.58, 1.08, 26.14], [-4.93, 3.36, 37.3], [-14.2, -3.3, 37.27], [-15.31, -1.3, 37.52], [-7.03, 4.41, 35.81], [-13.96, -1.79, 34.2], [-16.74, -1.39, 34.19], [-3.57, 2.86, 34.18], [-7.03, 4.38, 32.58], [-4.94, 3.21, 30.92], [-14.23, -3.45, 30.98], [-15.32, -1.41, 30.97], [-7.05, 4.23, 29.36], [-13.99, -1.88, 27.65], [-16.68, -1.6, 28.15], [-3.53, 2.68, 27.65], [-6.48, 4.4, 25.62]], "largest_force_eV_per_A": 0.076}, "notes_on_the_results": {"warnings": ["The joined cell has rearranged, moving an atom of F in XeF₃ by 2.1 Å, and another search could end elsewhere.", "The crystals have begun to react or mix, and the values include that. These atoms have lost at least half of their shortest bonds to their own crystal, and are bonded to the other: 5 F of XeF₃ (from Xe to Pd).", "Alone, the slab of Pd₃S has rearranged, moving an atom of Pd by 1.6 Å. Its bare levels are that slab's, and the work is measured against it.", "XeF₃ relaxed to a volume 11% under that of the measured structure from which it started.", "This crystal is an adduct of XeF₂ and XeF₄ molecules, and has no trivalent xenon.", "The joined cell is the search's own, and wasn't started again from the lower bare film, so it may not be the lowest. A lower one would have a higher work, and could have another line-up and dipole.", "The comparison with measurements had each search's own bare slabs and joined cell, so it doesn't test a work that is found this way."]}, "run_times": ["structure search with the learned potential PET-MAD and D3 (216 atoms): 836 s on 16 vCPUs (AMD EPYC).", "r²SCAN+rVV10 potentials and edges of a bulk crystal in our DFT code (16 atoms): 9 s on 16 vCPUs (AMD EPYC).", "HSE06 band edges of a bulk crystal in our DFT code (16 atoms): 10 s on 16 vCPUs (AMD EPYC).", "r²SCAN+rVV10 relaxation of a slab in our DFT code, 5 runs (96 to 216 atoms): 153 to 1,872 s each on 16 vCPUs (Intel Xeon).", "r²SCAN+rVV10 single point of a slab in our DFT code, 2 runs (216 atoms): 427 to 531 s each on 60 vCPUs (Intel Xeon).", "r²SCAN+rVV10 single point of a slab in our DFT code, 3 runs (96 to 120 atoms): 219 to 289 s each on 16 vCPUs (Intel Xeon).", "r²SCAN+rVV10 relaxation of the film that starts from the table's slab in our DFT code (96 atoms): 306 s on 16 vCPUs (Intel Xeon).", "r²SCAN+rVV10 single point of the film that starts from the table's slab in our DFT code (96 atoms): 278 s on 16 vCPUs (Intel Xeon).", "HSE06 band edges of XeF₃, at listed points and over the zone, in our DFT code (16 atoms): 18 s on 16 vCPUs (Intel Xeon)."]}